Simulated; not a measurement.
{"formula": "Na2LiAg3Cl6", "space_group": "C2/m", "property": "relaxed structure and formation energy", "method": {"name": "r²SCAN", "program": "dft", "known_error": "On oxides and halides in our tests, it missed measured formation enthalpies by 0.07 eV per atom and volumes by 1% on average. Its competing phases and elements may have used any of our builds. Put on one zero, their energies agreed within 0.13 meV per atom in nine of ten, but about one magnetic run in fifty ended in another state."}, "notes": ["A learned potential took the relaxation's first steps, and DFT finished it. No distortion of lower symmetry was looked for, except any that an order of spins or orbitals brings, so the crystal may be unstable against one.", "The hull is built from a list of measured and predicted phases of these elements, in the same method. Most of those were relaxed by a learned potential and then loosely by DFT, which in a few left the potential's cell as it was.", "In our tests the cohesive energies of 22 transition metals missed by 0.4 eV per atom on average, and a compound carries its elements' errors in proportion.", "A label such as Ag1 counts that element's sites, in the structure's order.", "The formation energy is relative to bcc Na, bcc Li, fcc Ag and Cl₂ molecules.", "Our list of phases has no other structure of this formula, so none was compared.", "r²SCAN puts Cu's and Ag's filled d levels too high, so such a compound's gap is typically 1 to 2 eV too narrow, and can close."], "structure": {"cell": {"a": 6.771, "b": 11.741, "c": 6.709, "beta": 109.63}, "sites": [["Na", "4g", 0, 0.3335, 0], ["Li", "2a", 0, 0, 0], ["Ag", "2d", 0, 0.5, 0.5], ["Ag", "4h", 0, 0.1686, 0.5], ["Cl", "4i", 0.237, 0, 0.7627], ["Cl", "8j", 0.2426, 0.1603, 0.2465]], "relaxed_in": "r²SCAN", "before_relaxation": {"source": "a calculated one from the Alexandria database", "space_group": "C2/m", "cell": {"a": 6.855, "b": 11.943, "c": 6.733, "beta": 109.49}, "sites": [["Na", "4g", 0, 0.3335, 0], ["Li", "2a", 0, 0, 0], ["Ag", "2d", 0, 0.5, 0.5], ["Ag", "4h", 0, 0.1671, 0.5], ["Cl", "4i", 0.2363, 0, 0.7669], ["Cl", "8j", 0.241, 0.1593, 0.2485]]}}, "values": {"formation_energy_eV_per_atom": -1.349, "energy_above_hull_meV_per_atom": 17, "cohesive_energy_eV_per_atom": 3.03, "band_gap_eV": 3.11, "gap_is_direct": false, "least_direct_gap_eV": 3.27, "density_g_per_cm3": 3.89, "volume_Å3_per_atom": 20.94, "magnetic_order": "none", "dimensions_of_bonding": 3, "is_polar": false, "nearest_neighbours_Å": {"Li–Cl": 2.61, "Ag–Cl": 2.73, "Na–Cl": 2.76}, "neighbours": {"Na": "6 Cl (2 at 2.76 and 4 at 2.78 Å) [NaCl₆ octahedron, angles 85 to 93°]", "Li": "6 Cl (2 at 2.61 and 4 at 2.67 Å) [LiCl₆ octahedron]", "Ag1": "6 Cl (4 at 2.74 and 2 at 2.90 Å) [AgCl₆ octahedron, angles 87 to 93°]", "Ag2": "6 Cl (2 at 2.73, 2 at 2.77 and 2 at 2.82 Å) [AgCl₆ octahedron, angles 85 to 92°]", "Cl1": "1 Li at 2.61 Å, 2 Na at 2.76 Å and 3 Ag (2 at 2.77 and 1 at 2.90 Å)", "Cl2": "1 Li at 2.67 Å, 3 Ag (1 at 2.73, 1 at 2.74 and 1 at 2.82 Å) and 2 Na at 2.78 Å"}, "shortest_distances_of_other_pairs_Å": {"Na–Ag": 3.87, "Li–Ag": 3.88, "Ag–Ag": 3.89, "Na–Na": 3.91, "Na–Li": 3.91}, "lowest_mixture_of_other_formulas": [{"formula": "AgCl", "space_group": "Fm-3m", "share_of_atoms": 0.5, "formation_energy_eV_per_atom": -0.642, "structure_is_from": "the Materials Project"}, {"formula": "NaCl", "space_group": "Fm-3m", "share_of_atoms": 0.333, "formation_energy_eV_per_atom": -2.098, "structure_is_from": "the Materials Project"}, {"formula": "LiCl", "space_group": "Fm-3m", "share_of_atoms": 0.167, "formation_energy_eV_per_atom": -2.071, "structure_is_from": "the Materials Project"}], "energy_above_that_mixture_meV_per_atom": 17}, "notes_on_the_results": {"notes": ["Through its 6 Cl, Na shares edges with 3 Na, 3 Li and 6 Ag, and corners with 6 Ag. Through its 6 Cl, Li shares edges with 6 Na and 6 Ag, and corners with 6 Ag. Through its 6 Cl, each Ag shares edges with 4 Na, 2 Li and 6 Ag, and corners with 4 Na and 2 Li.", "No moments survive from a start with parallel spins.", "The band gap is indirect, from the zone-boundary point k = (0, 1, 0) to Γ. The least direct gap lies at Γ. Here k is in the reciprocal axes of the conventional cell."]}, "run_times": {"relaxation_and_ground_state": ["The learned potential PET-MAD, first guess at the structure, which DFT may not use (12 atoms): 11 s on 4 vCPUs (AMD EPYC).", "r²SCAN single point, 2 runs (12 atoms): 23 s (180 k-points) and 24 s (36 k-points, spin-polarised) on 4 vCPUs (Intel Xeon).", "r²SCAN relaxation (12 atoms, 36 k-points, 4 steps): 13 s on 4 vCPUs (Intel Xeon).", "r²SCAN single point with band energies (12 atoms, 36 k-points, bands at 68 k-points): 6 s on 16 vCPUs (Intel Xeon).", "r²SCAN single point with band energies (12 atoms, 36 k-points, bands at 18 k-points): 24 s on 4 vCPUs (Intel Xeon).", "Together these used 7.9 vCPU-minutes."]}}